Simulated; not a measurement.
{"formula": "BaCuB2O5", "space_group": "C2", "property": "the electronic and static permittivities, Born charges and optical vibrations at Γ", "method": {"name": "the dielectric response, starting from the crystal as relaxed in HSE06+D3", "program": "our DFT code", "run_in": "HSE06+D3", "as_run": ["Our DFT code calculated the response to a field and the vibrations at Γ by perturbation theory in HSE06+D3, for the relaxed crystal, in its magnetic order. The force constants come from a coarser k-mesh than usual, on which soft polar vibrations come out too soft."], "by_quantity": ["birefringence: HSE06+D3, of the electrons alone, at long wavelengths; in size", "refractive index: HSE06+D3, of the electrons alone, at long wavelengths"], "in_general": "Perturbation theory gives the electronic permittivity and, except in most magnets, the Born charges. Where it can't take the ground state's functional, another stands in. Harmonic vibrations give the ions' part. Against measurements, r²SCAN's electronic permittivity was typically 5% off (HSE06's 2%), at worst 31% high or 66% low, and the top frequency 3%. Across 120 crystals, r²SCAN's static permittivity was typically 4% off below 20, and 21% above. Our DFT code gives the electrons' response and force constants. A repeat uses VASP. Our own scripts take slopes where runs give only forces or Berry phases, impose symmetry and sum rules, find the modes, and apply Gonze and Lee's formulas."}, "notes": ["Our DFT code calculated the response to a field and the vibrations at Γ by perturbation theory in HSE06+D3, for the relaxed crystal, in its magnetic order. The force constants come from a coarser k-mesh than usual, on which soft polar vibrations come out too soft."], "structure": {"cell": {"a": 6.452, "b": 9.124, "c": 3.932, "beta": 96.26}, "sites": [["Ba", "2a", 0, 0, 0], ["Cu", "2b", 0, 0.5903, 0.5], ["B", "4c", 0.1789, 0.3046, 0.4015], ["O", "2b", 0, 0.2348, 0.5], ["O", "4c", 0.188, 0.724, 0.7616], ["O", "4c", 0.2148, 0.4486, 0.4664]], "relaxed_in": "HSE06+D3", "starting_structure": "a measured one from the Crystallography Open Database"}, "values": {"electronic_permittivity": 2.97, "static_permittivity": 7.5, "refractive_index": 1.723, "birefringence": 0.178, "lowest_optical_vibration_at_Γ_in_cm⁻¹": 98, "highest_vibration_at_Γ_without_the_longitudinal_shift_in_cm⁻¹": 1393, "highest_vibration_at_Γ_with_the_longitudinal_shift_in_cm⁻¹": 1511}, "notes_on_the_results": {"notes": ["Electronic permittivity ε∞, with the ions held: 3.22 along b, and from 2.61 to 3.07 in the plane of a and c, with a mean of 2.97. Well below the gap and above the vibrations, the mean gives a refractive index of 1.723, and the birefringence is 0.178.", "Born charges in e, as means over directions: Ba +2.68, Cu +1.95 (principal values +1.04, +2.36 and +2.45), B +2.12 (principal values +0.55, +2.70 and +3.11), O1 −1.71 (principal values −2.77, −1.58 and −0.78), O2 −1.79 (principal values −2.66, −1.48 and −1.24), O3 −1.78 (principal values −2.54, −1.64 and −1.16).", "Static permittivity, with the ions free and the cell held: 8.91 along b, and from 6.27 to 7.41 in the plane of a and c, with a mean of 7.53. Of the 4.57 that the ions add to the mean, 1.09 comes from the vibration at 98 cm⁻¹ (kinetic energy 53% Ba, 24% Cu and 19% O), 0.66 from that at 136 cm⁻¹ (38% Ba, 33% O and 22% Cu) and 0.40 from that at 150 cm⁻¹ (63% O, 19% Ba and 10% B). The polar vibrations' mean frequency, weighted by what each adds and taken over inverse squares, is 144 cm⁻¹.", "Optical vibrations at Γ, without the longitudinal shift, run from 98 to 1393 cm⁻¹, and number 24. The lowest one's kinetic energy is 53% Ba, 24% Cu and 19% O, and the highest one's 75% B and 25% O. With the field that a long polar wave brings, the highest frequency in any direction is 1511 cm⁻¹."]}, "run_times": {"this_calculation": ["Our DFT code, HSE06+D3 DFPT Γ-point phonons with their ground state (18 atoms, 18 k-points, spin-polarised): 62 min on 16 vCPUs (AMD EPYC).", "Our DFT code, HSE06 single point (18 atoms, 24 k-points, spin-polarised): 2.7 min on 16 vCPUs (AMD EPYC).", "Our DFT code, HSE06 DFPT permittivity and Born charges with their ground state (18 atoms, 24 k-points, spin-polarised): 36 min on 32 vCPUs (Intel Xeon).", "Together these used 36 vCPU-hours."]}}